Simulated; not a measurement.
{"formula": "Y2Rh5B2Sb", "space_group": "P4/mbm", "property": "Mössbauer parameters", "of": {"nucleus": "121Sb"}, "method": {"name": "r²SCAN", "program": "dft", "known_error": "In our tests its isomer shifts missed 16 measured ones by 0.5 mm/s on average, and its quadrupole couplings missed 83 measured ones of various elements, three of them Sb's, by 10% in the median."}, "notes": ["The parameters are for atoms at rest. Velocities are for the γ ray of 37.13 keV. The coupling is eQVzz, for the ground level's tabulated quadrupole moment Q of −543 mb (Stone, IAEA, INDC(NDS)-0833, 2021).", "The isomer shift is against InSb, from the density at the nucleus by a straight line that is fitted to the measured shifts of 16 sites. In our tests that line put InSb itself at +0.47 mm/s, and not at zero. How well it ranks similar crystals hasn't been tested.", "Spin–orbit coupling is left out, which can move the gradients at and beside Sb. In our tests it moved some heavy elements' by next to nothing, and Bi's in Bi₂Se₃ by over half."], "values": {"sites": {"Sb": {"isomer_shift_mm_per_s": 2.0, "quadrupole_coupling_mm_per_s": -4.52, "Vzz_1e21_V_per_m2": 10.3, "asymmetry": 0, "Vzz_axis": "along c"}}}, "structure": {"cell": {"a": 9.467, "c": 3.311}, "sites": [["Y", "4g", 0.1752, 0.6752, 0], ["Rh", "2c", 0, 0.5, 0.5], ["Rh", "8j", 0.071, 0.2244, 0.5], ["B", "4g", 0.3803, 0.8803, 0], ["Sb", "2a", 0, 0, 0]], "relaxed_in": "r²SCAN", "starting_structure": "a calculated one from the Alexandria database"}, "ground_state": {"method": "r²SCAN", "program": "dft", "energy_above_hull_meV_per_atom": 11, "magnetic_order": "none"}, "notes_on_the_results": {"notes": ["By Löwdin's projections, Sb's valence shell holds 1.50 s and 3.38 p electrons, of which the p orbital along the axis of Vzz holds 1.05 electrons, and the two across it 1.17 each on average. These counts move charge from anions to cations, so they compare only between sites with like neighbours, and to about 0.03 electron. In our tests an imbalance of under 0.2 electron followed the gradient poorly. In a few test crystals an s electron was worth about −19 mm/s of shift, and a p electron +1."]}, "run_times": {"this_property": ["r²SCAN single point with electric field gradients, 2 runs (20 atoms): 9 s (288 k-points) and 31 s (640 k-points) on 16 vCPUs.", "r²SCAN single point (20 atoms, 288 k-points): 14 s on 16 vCPUs (AMD EPYC).", "Together these used 14 vCPU-minutes."]}}